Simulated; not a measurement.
{"step": "Mo(PhEt)2* → Mo(PhEt)* + PhEt*", "covered_by": "PhEt*, 2 in the cell, or 1.1 a nm²", "abbreviations": {"PhEt": "ethylbenzene, C8H10"}, "face": "Mo(110)", "about": "Part of a network of reactions for the thermal atomic layer deposition of Mo on itself. The slab was cut from the crystal at rev-vdW-DF2's lattice (a = 3.149 Å), and is 6.7 Å thick, with its lowest 50% of atoms held. In rev-vdW-DF2's tests of this slab with Cl, CO and an adatom, a finer k-mesh than the energies' moved an energy of adsorption by up to 0.03 eV (1.5%), a wider cell (where the site was the same) by 0.02 eV (0.8%), and more held layers by 0.02 eV (0.9%), where the percentages are of those energies' mean size. ", "method": "Plane-wave PAW DFT in our DFT code. rev-vdW-DF2 made the structures and vibrations, from starts that learned potentials proposed, and r²SCAN+rVV10, optB88-vdW and RPBE are single points on those structures. optB88-vdW is close kin to rev-vdW-DF2, so their agreement shows little. RPBE has no dispersion, so it binds large fragments too weakly, to the slab and to each other. A star marks what is adsorbed. Energies are electronic, with no zero-point energy unless they say so. PET-MAD ran with D3 dispersion. The slab is Mo100, with its lowest 50 atoms held, in a cell of 1.75 nm² by 27.5 Å, with a dipole correction. Its k-mesh is 2×2 shifted for structures and 3×3 for energies, which are extrapolated from a Gaussian smearing of 0.2 eV. Each energy had a search for lower electronic states. rev-vdW-DF2's also tested for a magnet, and the other methods have spin only where it found one. In a bond or a structure the slab's atoms are marked (s) and the layer's (l), and z is from the slab's highest atom under the layer alone. Atoms count as bonded within 1.22 times the sum of their covalent radii plus 0.1 Å, and hollows of different stacking aren't told apart. Wavenumbers are with the slab held still, so by the reduced mass the stretch of a bond to one of its atoms is too low, by up to about half where that atom is much the lighter. The layer is held still too, so the stretch of a heavy atom's bond to one of its light atoms can be several times too low. The layer's copies are spectators, and whatever the equation names is added to them. Every structure has that same count, which stay whole on the slab but are arranged anew, and its energy is taken against the layer alone, as its own search arranged it, which needn't be the lowest way. What is added can squeeze the spectators into the rest of a small cell, which can cost more than on a wide face at this coverage. Only a metal atom that is added, bare or in a complex, may bond to spectators, and not if one of its ligands is their like. Any other bond to one counts as another species, and so as another step. Whether such a layer would form, or last at a process's temperature, isn't tested here. Each reactant and product is at its lowest found, in a cell of its own with the whole layer. But Mo(PhEt)2* was sought by landing the free molecule, so a lower form may lie behind a barrier. A path may pass through such a form, and the values still count from the given one.", "the_layer_alone_in_rev-vdW-DF2": {"copies_by_their_bonds": {"C to 1 Mo (×3); C to 2 Mo (×2); C to 3 Mo": 2}}, "search": "The learned potential PET-MAD began 64 scans, tried tops in 64 further arrangements of the spectators, and refined the lowest. DFT tried 4 of its lowest paths, and a lower one may exist. Moves between sites, of the spectators too, are taken to be faster than the step.", "known_errors": ["Against 15 barriers of small molecules on Ru, Rh, Ir and NiAl, derived from measurements (three are those of functionals that match molecular beams, one of them RPBE), the mean absolute error was 0.41 eV (46% of the mean size) in rev-vdW-DF2, 0.50 (55%) in r²SCAN+rVV10, 0.35 (39%) in optB88-vdW and 0.16 (18%) in RPBE. On average rev-vdW-DF2 put the 7 from the gas 0.56 eV (77%) too low, the 5 splittings on the surface 0.29 eV (31%) too low and the 3 recombinations 0.28 eV (22%) too high. In rev-vdW-DF2, 29 differences between them of over 0.2 eV (0.87 on average) were 58% off, and 86% had the right sign. So rev-vdW-DF2 missed our pass mark (0.2 eV and 25%, with differences under 50% off and 85% right in sign). RPBE met it. Trends between faces are barely tested. No measured case had a halogen, a precursor or a large ligand, or was on Mo or a silicide.", "In all 26 whole reactions that were checked against tabulated enthalpies (of metal halides, carbonyls and RuO₄), all four methods put the way from the gaseous precursor to the film too far uphill, by a mean 1.6 to 1.9 eV a molecule (47% to 57% of the mean size). Their spread doesn't show this error, and how it's shared among the steps is unknown.", "That check is of clean faces. Among spectators only two values were checked, water's binding among O on Ru and CO's barrier to burning among O on Rh (with 0.44 of a layer, against the measured 0.5), and the mean absolute error was 0.18 eV (20% of the mean size) in rev-vdW-DF2, 0.33 (37%) in r²SCAN+rVV10, 0.18 (21%) in optB88-vdW and 0.27 (30%) in RPBE. These are too few for a pass.", "A lower arrangement may exist. A fragment that is no step's reactant has seldom had such a start.", "It found one for 1 of the 2 that had none.", "In 14 random cases with no spin in the narrower cells, VASP's r²SCAN+rVV10 gave the saddles' heights over their two ends within 0.008 eV of this program's on average (1.0% of their mean size), and 0.04 eV at worst."], "outcome": "On the lowest proposed path DFT couldn't converge this step's saddle, so the barrier is only an estimate, which may be too high or too low. The top is no stationary point: DFT relaxed it with its reacting coordinates held where PET-MAD's path was highest, and with springs on any other bond within the adsorbate that was about to part. Its distances from the slab were held too, as a first relaxation slid away from that point or was otherwise unsound. ", "in_rev-vdW-DF2": {"apart": {"Mo(PhEt)2*": "C to 1 Mo (×4); C to 3 Mo"}, "at_the_top": {"bonds_to_the_slab_Å": {"C27–Mo(s)": [2.14], "C28–Mo(s)": [2.39, 2.48], "C30–Mo(s)": [2.25], "H31–Mo(s)": [1.96], "C32–Mo(s)": [2.45, 2.49, 2.61], "C34–Mo(s)": [2.14], "C36–Mo(s)": [2.43, 2.46]}, "own_bonds_Å": {"C2–C6": 1.53, "Mo1–C9": 2.23, "C6–C9": 1.51, "Mo1–C10": 2.18, "C9–C10": 1.45, "Mo1–C12": 2.31, "C10–C12": 1.42, "Mo1–C14": 2.21, "C12–C14": 1.42, "Mo1–C16": 2.19, "C14–C16": 1.44, "Mo1–C18": 2.25, "C9–C18": 1.43, "C16–C18": 1.43, "C20–C24": 1.53, "C24–C27": 1.52, "C27–C28": 1.49, "Mo1–C30": 2.35, "C28–C30": 1.47, "Mo1–H31": 1.92, "C30–H31": 1.27, "C30–C32": 1.47, "C32–C34": 1.47, "C27–C36": 1.48, "C34–C36": 1.46}, "bader_charge_e": -1.24, "bader_charges_e": {"Mo1": 0.98, "C2": 0.03, "C6": 0.07, "C9": -0.12, "C10": -0.17, "C12": -0.12, "C14": -0.15, "C16": -0.15, "C18": -0.13, "C20": 0.02, "C24": 0.07, "C27": -0.18, "C28": -0.27, "C30": -0.34, "C32": -0.27, "C34": -0.2, "C36": -0.24}, "work_function_eV": {"the_layer_alone": 3.9, "with_it": 3.68}, "moment_of_the_cell_μB": 0.67, "wavenumbers_cm-1": "57i 34 48 53 73 89 95 97 121 135 152 159 173 207 227 263 279 296 304 315 324 350 372 386 401 418 463 482 508 521 524 526 580 589 602 667 696 733 754 759 759 785 794 807 822 827 848 862 900 911 913 956 958 972 979 982 1001 1027 1030 1052 1060 1062 1101 1105 1117 1150 1167 1175 1191 1205 1237 1242 1263 1266 1279 1304 1317 1339 1345 1360 1373 1380 1405 1414 1416 1424 1429 1439 1440 1449 1462 1476 2745 2799 2853 2877 2884 2901 2943 2956 2963 2970 3003 3003 3008 3038 3071 3076 3078 3094 3120", "to_the_nearest_spectators_Å": ["Mo1–H(l) 3.08", "Mo1–H(l) 3.12"]}}, "notes": ["The clean face's top is no saddle.", "In RPBE the reactant lies above the free molecule at this structure, so barriers and rates from that state mean little there."], "doubts": ["The barrier to getting through the layer from the gas has no estimate here, and may be what limits this step."], "run_times": ["a search for a fragment's layers with the learned potential PET-MAD (226 atoms): 3,383 s on 16 vCPUs (AMD EPYC).", "anneals by molecular dynamics, and relaxations with a learned potential, and not DFT (136 atoms): 85 s on one shared H100.", "relaxations with a learned potential, and not DFT (136 atoms): 2 s on one shared H100.", "rev-vdW-DF2 relaxation of a slab in our DFT code, 4 runs (136 atoms): 460 to 673 s each on 16 vCPUs (AMD EPYC).", "a run of our DFT code that needed more memory (136 atoms): 284 s on 16 vCPUs (AMD EPYC).", "rev-vdW-DF2 single point on a slab in our DFT code, with a search for lower electronic states, 2 runs (136 to 173 atoms): 344 to 433 s each on 32 vCPUs (AMD EPYC, Intel Xeon).", "a search for a fragment's poses with the learned potential PET-MAD (137 atoms): 719 s on 16 vCPUs (AMD EPYC).", "a search for a step's saddles with the learned potential PET-MAD, 2 runs (137 to 173 atoms): 5,481 to 11,418 s each on 16 vCPUs (AMD EPYC, Intel Xeon).", "a search for a fragment's poses among spectators with the learned potential PET-MAD (173 atoms): 1,163 s on 16 vCPUs (Intel Xeon).", "rev-vdW-DF2 search for a saddle and its ends in our DFT code, with the learned potential PET-MAD choosing the steps (173 atoms): 37,909 s on 16 vCPUs (Intel Xeon).", "r²SCAN+rVV10 single point on a slab in our DFT code, with a search for lower electronic states (136 atoms): 302 s on 16 vCPUs (AMD EPYC).", "optB88-vdW single point on a slab in our DFT code, with a search for lower electronic states (136 atoms): 105 s on 16 vCPUs (AMD EPYC).", "RPBE single point on a slab in our DFT code, with a search for lower electronic states (136 atoms): 75 s on 16 vCPUs (AMD EPYC).", "rev-vdW-DF2 single point on a slab in our DFT code, with a search for lower electronic states (136 atoms): 149 s on 16 vCPUs (Intel Xeon).", "rev-vdW-DF2 relaxation of a held top in our DFT code, with the learned potential PET-MAD choosing the steps (173 atoms): 1,176 s on 16 vCPUs (AMD EPYC).", "r²SCAN+rVV10 single point on a slab in our DFT code, with a search for lower electronic states (173 atoms): 486 s on 32 vCPUs (AMD EPYC).", "optB88-vdW single point on a slab in our DFT code, with a search for lower electronic states (173 atoms): 377 s on 32 vCPUs (Intel Xeon).", "RPBE single point on a slab in our DFT code, with a search for lower electronic states (173 atoms): 253 s on 32 vCPUs (AMD EPYC).", "rev-vdW-DF2 force constants of an adsorbate by finite differences in our DFT code, 7 runs (173 atoms): 2,703 to 5,984 s each on 16 vCPUs (AMD EPYC, Intel Xeon)."]}